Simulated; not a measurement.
{"formula": "Ca8Mg2Zn", "space_group": "C2/m", "property": "Bader charges", "method": {"name": "r²SCAN, with Bader's analysis of the density", "program": "our DFT code", "known_error": "In our tests on over 100 crystals, our DFT code's and VASP's mean charges of an element differed by 0.01 e in the median, and by about 0.3 e at most, in perchlorates, where our DFT code's match a calculation with all the electrons."}, "notes": ["A Bader charge is not an oxidation state: in a salt it's usually smaller, and in an alloy it also counts how the atoms share the space.", "Our own script averages the atoms' charges, and gives any maximum of the density on a bond between two like atoms of a non-metal or metalloid to those atoms.", "Electrons between the atoms, as in an electride, count as an atom's unless the density has a maximum there."], "structure": {"cell": {"a": 19.172, "b": 5.725, "c": 7.462, "beta": 108.29}, "sites": [["Ca", "4i", 0.0947, 0, 0.4301], ["Ca", "4i", 0.1513, 0, 0.955], ["Ca", "4i", 0.2978, 0, 0.7168], ["Ca", "4i", 0.4824, 0, 0.2179], ["Mg", "4i", 0.3186, 0, 0.2887], ["Zn", "2a", 0, 0, 0]], "relaxed_in": "r²SCAN", "starting_structure": "a calculated one from the Alexandria database"}, "values": {"mean_charges_e": {"Ca": 1.1, "Mg": -2.81, "Zn": -3.22}, "mean_basin_volumes_Å3": {"Ca": 21.4, "Mg": 74.1, "Zn": 69.1}}, "ground_state": {"method": "r²SCAN", "program": "our DFT code", "energy_above_hull_meV_per_atom": 42, "magnetic_order": "none"}, "run_times": {"this_property": ["Our DFT code, r²SCAN single point with Bader charges (11 atoms, 243 k-points): 18 s on 16 vCPUs (AMD EPYC)."]}}